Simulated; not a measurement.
{"formula": "NaSr2LaS4", "space_group": "P2/m", "property": "band gap", "method": {"name": "HSE06, without phonons or spin–orbit coupling, but for the values that name the coupling", "program": "dft", "known_error": "In our tests on 150 semiconductors to which it gave 1 to 4 eV, HSE06 missed the measured gap by 0.3 eV on average, and was up to about 1 eV too narrow in ionic ones."}, "values": {"band_gap_eV": 2.61, "gap_type": "direct", "valence_top_at": "Γ", "conduction_bottom_at": "Γ", "least_direct_gap_eV": 2.61, "band_gap_with_spin_orbit_eV": 2.59}, "structure": {"cell": {"a": 7.194, "b": 4.23, "c": 7.245, "beta": 108.83}, "sites": [["Na", "1a", 0, 0, 0], ["Sr", "1f", 0, 0.5, 0.5], ["Sr", "1g", 0.5, 0, 0.5], ["La", "1e", 0.5, 0.5, 0], ["S", "2m", 0.2559, 0, 0.7595], ["S", "2n", 0.2577, 0.5, 0.2464]], "relaxed_in": "r²SCAN+rVV10", "starting_structure": "a calculated one from the Alexandria database"}, "ground_state": {"method": "r²SCAN+rVV10", "program": "dft", "energy_above_hull_meV_per_atom": 25, "band_gap_eV": 2.08, "magnetic_order": "none"}, "notes_on_the_results": {"notes": ["The gap with spin–orbit coupling is HSE06's, less the 0.02 eV that the coupling takes from the gap in r²SCAN on this structure."]}, "run_times": {"this_property": ["HSE06 single point with band energies (8 atoms, 48 k-points, bands at 4 k-points): 10 s on 16 vCPUs (Intel Xeon).", "r²SCAN single point, 2 runs (8 atoms): 7 s (48 k-points) and 10 s (200 k-points) on 4 vCPUs (Intel Xeon).", "r²SCAN single point with band energies, 2 runs (8 atoms, 48 k-points): 5 s (bands at 5 k-points) and 12 s (bands at 114 k-points) on 4 vCPUs (Intel Xeon).", "r²SCAN+SOC single point with band energies (8 atoms, 48 k-points, with a search for the band edges over many further k-points): 12 s on 16 vCPUs (Intel Xeon).", "Together these used 8.1 vCPU-minutes.", "Of these, the runs added for a study of the band edges with spin–orbit coupling (methods run: r²SCAN, r²SCAN+SOC) used 5.5 vCPU-minutes.", "A calculation may also rest on runs that weren't added for it."]}}